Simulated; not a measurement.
{"formula": "FeCo2Pd6", "space_group": "C2/m", "property": "magnetic moments under pressure", "method": {"name": "r²SCAN, from cells of slightly less and more volume with the shape and atoms relaxed, at 0 K", "program": "dft", "known_error": "In our tests of r²SCAN on three strongly magnetic metals, the net moment's fall with pressure was within 12% of the measured one in two of them, but three times too small in YFe₂, and in 29 crystals whose d ln m/d ln V was 1 or more, another meta-GGA found no magnetic order in half, and typically differed by a factor of two in the rest."}, "notes": ["The remaining notes are on the crystal's structure and ground state.", "r²SCAN puts the magnetic metals Cr, Fe and Co too low in energy beside many of their compounds, so one that has been made can seem unstable, most of all where that element is among its competing phases.", "r²SCAN can give a metal moments that are too large, or that the real one lacks, and can choose the wrong order."], "values": {"log_moment_slope_with_log_volume": 0.08, "hydrostatic_bulk_modulus_GPa": 173}, "structure": {"cell": {"a": 8.718, "b": 3.936, "c": 7.961, "beta": 113.2}, "sites": [["Fe", "2a", 0, 0, 0], ["Co", "4i", 0.3073, 0, 0.1047], ["Pd", "4i", 0.018, 0, 0.6866], ["Pd", "4i", 0.3285, 0, 0.4398], ["Pd", "4i", 0.3557, 0, 0.803]], "relaxed_in": "r²SCAN", "starting_structure": "a calculated one from the Alexandria database"}, "ground_state": {"method": "r²SCAN", "program": "dft", "energy_above_hull_meV_per_atom": 40, "magnetic_order": "ferromagnetic"}, "notes_on_the_results": {"notes": ["With 2% less and more volume (steps of 0.02 in ln V), and the shape and atoms relaxed, in the same magnetic order, the pressure changes by +3.64 and −3.28 GPa, which is a bulk modulus of 173 GPa. Each 1% of volume changes a by 0.42%, b by 0.41% and c by 0.27%, and the angles too.", "The integral of the spin density's size, which is 1.13 μB per atom, changes by −0.18% when squeezed and by +0.13% when stretched, so d ln m/d ln V is 0.08. The net moment changes by −0.020 and +0.016 μB per formula unit."]}, "run_times": {"this_property": ["r²SCAN relaxation in a fixed cell, 9 runs (9 atoms, 800 k-points, spin-polarised): from 61 s (3 steps) to 4.0 min (4 steps) on 16 vCPUs (Intel Xeon), summing to 14 min."]}}